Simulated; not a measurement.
{"formula": "HoMn2", "space_group": "Fd-3m", "property": "relaxed structure and formation energy", "method": {"name": "r²SCAN", "program": "our DFT code", "known_error": "On magnetic metals in our tests, it missed measured formation enthalpies by 0.08 eV per atom and volumes by 2% on average. Its competing phases and elements may have used one too. Put on one zero, their energies agreed within 0.13 meV per atom in nine of ten, but about one magnetic run in fifty ended in another state."}, "notes": ["A learned potential took the relaxation's first steps, and DFT finished it. No distortion of lower symmetry was looked for, except any that an order of spins or orbitals brings, so the crystal may be unstable against one.", "The hull is built from a list of measured and predicted phases of these elements, in the same method. Most of those were relaxed by a learned potential and then loosely by DFT, which in a few left the potential's cell as it was.", "The states at the Fermi level are averaged over about 0.1 eV.", "Ho is calculated as trivalent, with its 4f electrons held in the core, so their moment and levels are left out. Its PAW file is pslibrary's, regenerated with an added f projector that was set by agreement with VASP.", "Holding 4f in the core leaves false steps in formation energy from one lanthanide to the next. The energy above the hull mostly cancels these steps. A frozen 4f shell overstates the lanthanides' contraction. In our r²SCAN tests against measured cells, insulators' volumes were typically 2% too large with Pr or Nd and 1 to 2% too small with Dy to Tm, against 0.5% too large with Y, La or Lu.", "r²SCAN can give a metal moments that are too large, or that the real one lacks, and can choose the wrong order.", "r²SCAN's large moments on Mn made several metals' volumes over 5% too large in our tests."], "caution": "Some of these results are doubtful; see the notes after them.", "values": {"formation_energy_eV_per_atom": -0.108, "energy_above_hull_meV_per_atom": 0, "band_gap_eV": 0.0, "states_at_fermi_level_per_eV_per_atom": 0.65, "unenhanced_sommerfeld_coefficient_mJ_per_K2_per_mol_of_atoms": 1.53, "density_g_per_cm3": 7.74, "volume_Å3_per_atom": 19.65, "magnetic_order_without_4f_moments": "antiferromagnetic", "kind_of_order_is_decided_in_this_method": true, "net_moment_without_4f_moments_μB_per_formula_unit": 0.0, "dimensions_of_bonding": 3, "is_polar": false, "nearest_neighbours_Å": {"Mn–Mn": 2.75, "Ho–Mn": 3.23}, "neighbours": {"Ho": "12 Mn at 3.23 Å and 4 Ho at 3.37 Å", "Mn": "6 Mn at 2.75 Å and 6 Ho at 3.23 Å [icosahedron]"}, "lowest_mixture_of_other_formulas": [{"formula": "Ho6Mn23", "space_group": "Fm-3m", "share_of_atoms": 0.841, "formation_energy_eV_per_atom": -0.113, "structure_is_from": "the Materials Project"}, {"formula": "Ho", "share_of_atoms": 0.159}], "energy_above_that_mixture_meV_per_atom": -14}, "measured": ["Measured at an unlisted temperature: a = 7.459 Å (Ritter et al., Journal of Physics: Condensed Matter 4, 1559, 1992; COD 1541173). The relaxed volume is 13.6% larger.", "The measured magnetic order is ferrimagnetic, by neutron diffraction, at low temperature (Golosovsky et al., Journal of Physics Condensed Matter, 2002). The calculation holds the 4f electrons of Ho in the core, and so leaves out their moments.", "The measured net moment is 6.4 μB per formula unit, extrapolated from fields up to 20 kOe, at 4 K, by magnetometry (Hardman et al., Journal of Applied Physics, 1982). The calculation holds the 4f electrons of Ho in the core, and so leaves out their moments.", "The measured ordered moment of its Ho atoms is 8.1 μB, by neutron diffraction, on a powder (Hardman et al., Journal of Applied Physics, 1982). The calculation holds the 4f electrons of Ho in the core, and so leaves out their moments.", "The measured Curie temperature is 26 K, from the bulk magnetisation (Hardman et al., Journal of Applied Physics, 1982). The calculation holds the 4f electrons of Ho in the core, and so leaves out their moments.", "A real order can be non-collinear, or repeat over a longer distance than any of the few arrangements that are calculated.", "A measured moment includes the orbital part, which a calculation without spin–orbit coupling leaves out.", "An ordered moment that is measured by neutrons includes the orbital part, and in an antiferromagnet is lowered by zero-point fluctuations of the spins, while a calculated one is the spin within a sphere.", "Measured: volume 17.29 Å³/atom (diffraction).", "Measured: volume 17.58 Å³/atom (diffraction)."], "structure": {"origin_choice": 2, "cell": {"a": 7.783}, "sites": [["Ho", "8a", 0.125, 0.125, 0.125], ["Mn", "16d", 0.5, 0.5, 0.5]], "relaxed_in": "r²SCAN", "before_relaxation": {"source": "a measured one from the Crystallography Open Database", "space_group": "Fd-3m", "origin_choice": 2, "cell": {"a": 7.459}, "sites": [["Ho", "8a", 0.125, 0.125, 0.125], ["Mn", "16d", 0.5, 0.5, 0.5]]}}, "notes_on_the_results": {"notes": ["Its volume ends 14% larger than in the measured structure from which it began, which is beyond the usual error.", "The formation energy is relative to hcp Ho (taken without spin, though weak 5d moments would lower it by about 20 meV per atom) and antiferromagnetic δ-Mn (lower in r²SCAN than its usual form).", "Another structure of this formula, one from the Materials Project in space group Cmcm, lies 13 meV per atom above the crystal.", "The relaxed crystal is itself among the listed phases, one from the Materials Project, and the Materials Project or the COD lists a sample in its space group.", "In its magnetic order, a distortion strains the crystal by up to 0.8% and shifts atoms by up to 0.07 Å, which is averaged out in the structure that is given."]}, "run_times": {"relaxation_and_ground_state": ["The learned potential PET-OMat, first guess at the structure, which DFT may not use (6 atoms): 8 s on 4 vCPUs (Intel Xeon).", "Our DFT code, r²SCAN single point, 2 runs (6 atoms, spin-polarised): 6 s (5×5×5 k-mesh) and 13 s (7×7×7 k-mesh, light settings) on 4 vCPUs (AMD EPYC).", "Our DFT code, r²SCAN relaxation (6 atoms, 7×7×7 k-mesh, spin-polarised, 6 steps): 19 s on 4 vCPUs (AMD EPYC).", "Our DFT code, r²SCAN relaxation, 2 runs (12 atoms, 150 k-points, spin-polarised, 6 steps): 25 to 26 s each on 16 vCPUs (AMD EPYC).", "Our DFT code, r²SCAN single point, 9 runs (spin-polarised): from 9 s (6 atoms, 7×7×7 k-mesh, light settings) to 42 s (12 atoms, 216 k-points, light settings) on 4 vCPUs (AMD EPYC), summing to 3.2 min.", "Our DFT code, r²SCAN single point, 2 runs (12 atoms, spin-polarised): 13 s (256 k-points, light settings) and 23 s (392 k-points) on 16 vCPUs (AMD EPYC).", "Our DFT code, r²SCAN single point with band energies (12 atoms, 392 k-points, bands at 100 k-points, spin-polarised): 41 s on 16 vCPUs (AMD EPYC).", "Together these used 50 vCPU-minutes."]}}